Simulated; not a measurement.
{"step": "Ir(MeCp)(chd)* → Ir(MeCp)* + chd*", "covered_by": "O*, 12 in the cell, or 7.4 a nm²", "abbreviations": {"MeCp": "methylcyclopentadienyl, C6H7", "chd": "1,3-cyclohexadiene, C6H8"}, "face": "Ir(111)", "about": "Part of a network of reactions for the thermal atomic layer deposition of Ir on itself. The slab was cut from the crystal at rev-vdW-DF2's lattice (a = 3.859 Å), and is 11.1 Å thick, with its lowest 67% of atoms held. In rev-vdW-DF2's tests of this slab with Cl, CO and an adatom, a finer k-mesh than the energies' moved an energy of adsorption by up to 0.02 eV (1.0%), a wider cell (where the site was the same) by 0.05 eV (2.3%), and more held layers by 0.06 eV (2.9%), where the percentages are of those energies' mean size.", "method": "Plane-wave PAW DFT in our DFT code. rev-vdW-DF2 made the structures and vibrations, from starts that learned potentials proposed, and r²SCAN+rVV10, optB88-vdW and RPBE are single points on those structures. optB88-vdW is close kin to rev-vdW-DF2, so their agreement shows little. RPBE has no dispersion, so it binds large fragments too weakly, to the slab and to each other. A star marks what is adsorbed. Energies are electronic, with no zero-point energy unless they say so. PET-MAD ran with D3 dispersion. The slab is Ir150, with its lowest 100 atoms held, in a cell of 1.61 nm² by 32.5 Å, with a dipole correction. Its k-mesh is 2×2 shifted for structures and 3×3 shifted for energies, which are extrapolated from a Gaussian smearing of 0.2 eV. Each energy had a search for lower electronic states. rev-vdW-DF2's also tested for a magnet, and the other methods have spin only where it found one. In a bond or a structure the slab's atoms are marked (s) and the layer's (l), and z is from the slab's highest atom under the layer alone. Atoms count as bonded within 1.22 times the sum of their covalent radii plus 0.1 Å, and hollows of different stacking aren't told apart. Wavenumbers are with the slab held still, so by the reduced mass the stretch of a bond to one of its atoms is too low, by up to about half where that atom is much the lighter. The layer is held still too, so the stretch of a heavy atom's bond to one of its light atoms can be several times too low. The layer's copies are spectators, and whatever the equation names is added to them. Every structure has that same count, which stay whole on the slab but are arranged anew, and its energy is taken against the layer alone, as its own search arranged it, which needn't be the lowest way. What is added can squeeze the spectators into the rest of a small cell, which can cost more than on a wide face at this coverage. Only a metal atom that is added, bare or in a complex, may bond to spectators, and not if one of its ligands is their like. Any other bond to one counts as another species, and so as another step. Whether such a layer would form, or last at a process's temperature, isn't tested here. Each reactant and product is at its lowest found, in a cell of its own with the whole layer. But Ir(MeCp)(chd)* was sought by landing the free molecule, so a lower form may lie behind a barrier. A path may pass through such a form, and the values still count from the given one.", "the_layer_alone_in_rev-vdW-DF2": {"copies_by_their_bonds": {"O to 3 Ir": 12}}, "search": "The learned potential PET-MAD began 32 scans, tried tops in 32 further arrangements of the spectators, and refined the lowest.", "known_errors": ["Against 15 barriers of small molecules on Ru, Rh, Ir and NiAl, derived from measurements (three are those of functionals that match molecular beams, one of them RPBE), the mean absolute error was 0.41 eV (46% of the mean size) in rev-vdW-DF2, 0.50 (55%) in r²SCAN+rVV10, 0.35 (39%) in optB88-vdW and 0.16 (18%) in RPBE. On average rev-vdW-DF2 put the 7 from the gas 0.56 eV (77%) too low, the 5 splittings on the surface 0.29 eV (31%) too low and the 3 recombinations 0.28 eV (22%) too high. In rev-vdW-DF2, 29 differences between them of over 0.2 eV (0.87 on average) were 58% off, and 86% had the right sign. So rev-vdW-DF2 missed our pass mark (0.2 eV and 25%, with differences under 50% off and 85% right in sign). RPBE met it. Trends between faces are barely tested. No measured case had a halogen, a precursor or a large ligand, or was on Mo or a silicide.", "In all 26 whole reactions that were checked against tabulated enthalpies (of metal halides, carbonyls and RuO₄), all four methods put the way from the gaseous precursor to the film too far uphill, by a mean 1.6 to 1.9 eV a molecule (47% to 57% of the mean size). Their spread doesn't show this error, and how it's shared among the steps is unknown.", "That check is of clean faces. Among spectators only two values were checked, water's binding among O on Ru and CO's barrier to burning among O on Rh (with 0.44 of a layer, against the measured 0.5), and the mean absolute error was 0.18 eV (20% of the mean size) in rev-vdW-DF2, 0.33 (37%) in r²SCAN+rVV10, 0.18 (21%) in optB88-vdW and 0.27 (30%) in RPBE. These are too few for a pass.", "A lower arrangement may exist. A fragment that is no step's reactant has seldom had such a start.", "Of 161 random states and tops on covered faces, a search twice as long from another seed found one lower by over 0.1 eV for 29 (18%), by 1.12 eV at most, and only a higher one for 25. It found one for 1 of the 2 that had none.", "In 14 random cases with no spin in the narrower cells, VASP's r²SCAN+rVV10 gave the saddles' heights over their two ends within 0.008 eV of this program's on average (1.0% of their mean size), and 0.04 eV at worst."], "outcome": "Its barrier is unknown, which doesn't show that the step is slow. DFT converged no saddle on the lowest proposed path, and gave no sound estimate of its top.", "doubts": ["Some of these results are doubtful; see the notes after them."], "notes_on_the_results": {"doubts": ["In rev-vdW-DF2 2 of 4 starts of Ir(MeCp)(chd)* didn't stay as they were. The lowest of those became IrH(cyclo[CCHCH2CH2CHCH])(MeCp)*, 0.31 eV below the given state, which may be short-lived."]}, "run_times": ["a search for a fragment's layers with the learned potential PET-MAD (179 atoms): 2,130 s on 16 vCPUs (AMD EPYC).", "anneals by molecular dynamics, and relaxations with a learned potential, and not DFT (162 atoms): 146 s on one shared H100.", "relaxations with a learned potential, and not DFT (162 atoms): 1 s on one shared H100.", "rev-vdW-DF2 relaxation of a slab in our DFT code, 4 runs (162 atoms): 179 to 242 s each on 16 vCPUs (AMD EPYC).", "a run of our DFT code that needed more memory, 2 runs (162 atoms): 199 to 237 s each on 16 vCPUs (AMD EPYC).", "rev-vdW-DF2 single point on a slab in our DFT code, with a search for lower electronic states, 2 runs (162 atoms): 723 to 805 s each on 32 vCPUs (AMD EPYC, Intel Xeon).", "a search for a fragment's poses with the learned potential PET-MAD (178 atoms): 1,003 s on 16 vCPUs (AMD EPYC).", "a search for a step's saddles with the learned potential PET-MAD, 2 runs (178 to 190 atoms): 6,737 to 8,020 s each on 16 vCPUs (AMD EPYC, Intel Xeon).", "a search for a fragment's poses among spectators with the learned potential PET-MAD (190 atoms): 1,055 s on 16 vCPUs (Intel Xeon).", "rev-vdW-DF2 search for a saddle and its ends in our DFT code, with the learned potential PET-MAD choosing the steps (190 atoms): 41,076 s on 16 vCPUs (Intel Xeon).", "r²SCAN+rVV10 single point on a slab in our DFT code, with a search for lower electronic states (162 atoms): 968 s on 16 vCPUs (AMD EPYC).", "optB88-vdW single point on a slab in our DFT code, with a search for lower electronic states (162 atoms): 267 s on 16 vCPUs (AMD EPYC).", "RPBE single point on a slab in our DFT code, with a search for lower electronic states (162 atoms): 201 s on 16 vCPUs (AMD EPYC).", "rev-vdW-DF2 single point on a slab in our DFT code, with a search for lower electronic states (162 atoms): 91 s on 16 vCPUs (AMD EPYC).", "rev-vdW-DF2 relaxation of a held top in our DFT code, with the learned potential PET-MAD choosing the steps (190 atoms): 1,029 s on 16 vCPUs (AMD EPYC)."]}